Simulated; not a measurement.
{"formula": "MgH2F6", "space_group": "C2/c", "property": "effective masses", "method": {"name": "r²SCAN without spin–orbit coupling or phonons, as the bare bands' conductivity masses, averaged over each edge's carriers at 300 K", "program": "The DFT code and BoltzTraP2 26.3.1"}, "notes": ["A carrier's mass is the harmonic mean over directions.", "The distance to the next band is the least at one k-point, among the states within 0.1 eV of the edge.", "A density-of-states mass gives the effective density of states at 300 K, and can lie under the conductivity mass where a band isn't parabolic.", "Values are capped at 50 mₑ. A heavier mass is only rough, and the interpolation's noise can make it far too light.", "Coordinates of k are in the reciprocal axes of the conventional cell.", "The remaining notes are on the crystal's structure and ground state.", "The gap of a halide in r²SCAN is typically 25 to 35% too narrow, by our tests."], "caution": "Some of these results are doubtful; see the notes after them.", "structure": {"cell": {"a": 8.209, "b": 8.605, "c": 5.611, "beta": 107.14}, "sites": [["Mg", "4e", 0, 0.0816, 0.25], ["H", "8f", 0.2389, 0.1864, 0.718], ["F", "8f", 0.0729, 0.4563, 0.5581], ["F", "8f", 0.1212, 0.0839, 0.616], ["F", "8f", 0.1727, 0.2304, 0.2064]], "relaxed_in": "r²SCAN", "starting_structure": "a calculated one from the Alexandria database"}, "values": {"electron_mass_mₑ": "over 50", "electron_masses_by_direction_mₑ": {"normal to the bc plane": "over 50", "along b": "over 50", "along c": "over 50"}, "electron_density_of_states_mass_mₑ": 43, "effective_density_of_conduction_states_at_300_K_per_cm3": 7e+21, "conduction_bottom_at": "zone-boundary point k = (0.5, 0.5, 0)", "distance_to_the_next_conduction_band_eV": 0.0, "hole_mass_mₑ": 35, "hole_masses_by_direction_mₑ": {"at 8° from a": 20, "along b": "over 50", "at 8° from the normal to the ab plane": "over 50"}, "hole_density_of_states_mass_mₑ": 38, "effective_density_of_valence_states_at_300_K_per_cm3": 5.9e+21, "valence_top_at": "Γ", "distance_to_the_next_valence_band_eV": 0.0}, "ground_state": {"method": "r²SCAN", "program": "dft", "energy_above_hull_meV_per_atom": 16, "magnetic_order": "none"}, "notes_on_the_results": {"notes": ["Electrons, whose edge lies at the zone-boundary point k = (0.5, 0.5, 0): 74 mₑ normal to the bc plane, 180 along b and 210 along c, with a harmonic mean of 130. Their density-of-states mass, with all bands and valleys, is 42.8 mₑ. At the edge's own wavevector, the next band lies 0.05 eV higher. Among the states within 0.1 eV of the edge, that vertical distance falls to zero.", "Holes, whose edge lies at Γ: 19.9 mₑ at 8° from a, 51 along b and 63 at 8° from the normal to the ab plane, with a harmonic mean of 35.0. Their density-of-states mass, with all bands and valleys, is 38.2 mₑ. At the edge's own wavevector, the next band lies 0.03 eV lower. Among the states within 0.1 eV of the edge, that vertical distance falls to zero."], "on_the_method": {"known_error": "We have no test on bands as narrow as its electrons' and holes', whose masses depend strongly on the functional, and whose real carriers often hop as small polarons."}}, "run_times": {"this_property": ["r²SCAN single point with band energies, 4 runs (18 atoms, 48 k-points): from 4 s (bands at 88 k-points) to 15 s (bands at 320 k-points) on 16 vCPUs, summing to 37 s.", "r²SCAN single point with band energies (18 atoms, 48 k-points, bands at 1 k-point): 11 s on 4 vCPUs (Intel Xeon).", "BoltzTraP2, band interpolation and Boltzmann transport (18 atoms, 10 bands, 355 irreducible k-points): 6 s on 4 vCPUs (Intel Xeon).", "Together these used 11 vCPU-minutes."]}}